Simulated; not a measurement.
{"formula": "Sc2RuRh", "space_group": "Fm-3m", "property": "Bader charges", "method": {"name": "r²SCAN, with Bader's analysis of the density", "program": "our DFT code", "known_error": "In our tests on over 100 crystals, our DFT code's and VASP's mean charges of an element differed by 0.01 e in the median, and by about 0.3 e at most, in perchlorates, where our DFT code's match a calculation with all the electrons."}, "notes": ["A Bader charge is not an oxidation state: in a salt it's usually smaller, and in an alloy it also counts how the atoms share the space.", "Our own script averages the atoms' charges, and gives any maximum of the density on a bond between two like atoms of a non-metal or metalloid to those atoms.", "Electrons between the atoms, as in an electride, count as an atom's unless the density has a maximum there."], "structure": {"cell": {"a": 6.396}, "sites": [["Sc", "8c", 0.25, 0.25, 0.25], ["Ru", "4a", 0, 0, 0], ["Rh", "4b", 0.5, 0.5, 0.5]], "relaxed_in": "r²SCAN", "starting_structure": "a calculated one from the Materials Project"}, "values": {"mean_charges_e": {"Sc": 1.52, "Ru": -1.48, "Rh": -1.57}, "mean_basin_volumes_Å3": {"Sc": 10.0, "Ru": 22.8, "Rh": 22.6}}, "ground_state": {"method": "r²SCAN", "program": "our DFT code", "energy_above_hull_meV_per_atom": 0, "magnetic_order": "none"}, "run_times": {"this_property": ["Our DFT code, r²SCAN single point with Bader charges (4 atoms, 15×15×15 k-mesh): 9 s on 4 vCPUs (AMD EPYC)."]}}